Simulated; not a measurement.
{"material": "Ni₃Si on GaN(10-10)", "family": "contacts to nitride semiconductors", "design": {"semiconductor": "GaN", "face": "(10-10)", "contact": "Ni3Si"}, "name": "Ni₃Si on GaN(10-10)", "semiconductor": "GaN", "semiconductor_face": "(10-10)", "contact": "Ni3Si", "contact_structure": "Cu₃Au type", "contact_space_group": "Pm-3m", "spin": "none, so any magnetic order is left out", "terminating_element": null, "segregated_element": null, "method": "Periodic cells of alternating semiconductor and contact, each with two interfaces and its own orientation of the contact, which takes the strain. The learned potential PET-MAD chose each cell's endings and arrangement. Our DFT code then relaxed all but the semiconductor's middle in r²SCAN (PAW, 480 eV). A barrier joins r²SCAN's Fermi level to the bulk's HSE06 band edges through the electrostatic potential in that middle, with spin–orbit coupling in the valence edge. It and the interface energy are means of the cell's two interfaces. The interface energy is against the bulk semiconductor and the strained contact, whose strain energy is the learned potential's, at the chemical potentials given, which are in the middle of any range that is left free, and against the pure element for any added atoms. That with no reservoir has each cell at the potentials that favour it least, of those that the two crystals allow. A relaxation has settled once its forces are under 0.12 eV/Å and the next step promises under 0.03 eV, or once they are under 0.35 eV/Å and two steps have gained under 0.03 eV.", "check_against_measurements": {"summary": "This method failed its comparison with measurements on such contacts. Against published electron barriers of 13 contacts on GaN and AlN, it was 1.16 eV off (root mean square), though studies of n-type and p-type layers differ by more than that among themselves. Within one study, the difference between two contacts was 1.00 eV off, which is worse than the 0.42 eV of predicting none. AlGaN₂, BN, most compounds and interface energies are unchecked. That comparison came before the search was made to favour stoichiometric faces, and a rerun of most of its cases was still worse than predicting none. The calculated gaps of GaN and AlN are 3.15 and 5.61 eV, against a measured 3.43 (Liu et al., MRS Proceedings) and 6.02 (Physical Review B 82, 075208, 2010). So these values are this method's, and aren't known to be a real contact's.", "properties": {}}, "notes": ["with one cell, the barrier is that of the arrangement found, and another search could give a different one", "every interface is clean and at 0 K; the search lets the outer 3 to 4 Å of each crystal mix, which for a reactive metal can take up most or all of the contact, as that may be only 11 Å thick", "the search is short and can miss the lowest arrangement, and the barriers have no image lowering or band bending", "the k-mesh is shifted to leave out the zone's centre, so states at a band's very edge aren't sampled; a negative barrier means that the Fermi level lies in the band, and its size is rough", "VASP supplied the band edges' small steps from the k-mesh to the true extrema, and the spin–orbit shift", "in choosing the cells, any more or less N than a stoichiometric face has was priced at whichever end of the semiconductor's range of chemical potentials favours it least"], "electron_barrier_eV": 1.12, "hole_barrier_eV": 2.03, "hse06_band_gap_eV": 3.15, "interface_energy_J_per_m2": 1.97, "interface_energy_with_no_reservoir_J_per_m2": 2.39, "values_are": "means over the cells", "cells_without_a_result": 0, "barrier_standard_error_eV": 0.27, "barrier_standard_error_is": "from the 0.27 eV by which such a contact's cells usually scatter", "chemical_potentials_against_the_elements_eV": {"Ga": -0.65, "N": -0.65, "Ni": -0.29, "Si": -0.87}, "cells": [{"contact_face": "(100)", "contact_strains_percent": [6.0, -2.4], "area_angstrom2": 49.7, "formula": "Ga48N48Ni51Si20", "electron_barrier_eV": 1.12, "hole_barrier_eV": 2.03, "interface_energy_J_per_m2": 1.97, "rough_electron_barriers_at_the_semiconductors_upper_and_lower_faces_from_the_field_in_its_middle_eV": [0.92, 1.32], "k_mesh": [6, 4, 1], "largest_force_eV_per_angstrom": 0.055, "relaxation_settled": true, "thickest_mixed_layer_angstrom": 0.0, "contact_atoms": 71, "contact_atoms_over_3.6_angstrom_from_the_semiconductors": 55, "structure_from_the_learned_potential": {"lattice_angstrom": [[0.0, 5.194, 0.0], [-9.565, 0.0, 0.0], [2.982, 0.014, 37.966]], "species": ["Ni", "Ni", "Ni", "Ni", "Ni", "Ni", "Ni", "Ni", "Si", "Si", "Si", "Ni", "Ni", "Si", "Ni", "Ni", "N", "N", "N", "Ga", "Ga", "Ga", "Ga", "Ga", "Ga", "N", "N", "N", "N", "N", "Ga", "N", "Ga", "Ga", "N", "N", "N", "Ga", "Ga", "Ga", "Ga", "N", "Ga", "N", "Ga", "N", "Ga", "N", "Ga", "N", "Ga", "N", "Ga", "N", "Ga", "N", "Ga", "N", "Ga", "N", "Ga", "N", "Ga", "N", "Ga", "N", "Ga", "N", "Ga", "N", "Ga", "N", "Ga", "N", "Ga", "N", "Ga", "N", "Ga", "N", "Ga", "N", "Ga", "N", "Ga", "N", "Ga", "N", "Ga", "Ga", "N", "N", "Ga", "N", "Ga", "Ga", "N", "N", "Ga", "N", "N", "N", "Ga", "N", "Ga", "Ga", "Ga", "N", "Ga", "Ga", "N", "N", "Ni", "Si", "Si", "Ni", "Ni", "Si", "Si", "Ni", "Ni", "Ni", "Ni", "Ni", "Ni", "Ni", "Ni", "Ni", "Ni", "Ni", "Ni", "Si", "Si", "Si", "Si", "Ni", "Ni", "Ni", "Ni", "Ni", "Ni", "Ni", "Ni", "Ni", "Ni", "Ni", "Ni", "Si", "Si", "Si", "Si", "Ni", "Ni", "Ni", "Ni", "Ni", "Ni", "Ni", "Ni", "Ni", "Ni", "Ni", "Ni", "Si", "Si", "Si", "Si"], "cartesian_positions_angstrom": [[-1.206, 1.751, -14.11], [-8.365, 1.75, -14.113], [-1.215, 4.37, -13.922], [-8.358, 4.371, -13.923], [-3.568, 1.751, -14.022], [-6.001, 1.759, -14.013], [-5.976, 4.167, -13.657], [-3.596, 4.159, -13.655], [-0.002, 3.018, -12.56], [-2.404, 0.492, -12.437], [-7.165, 0.497, -12.437], [-4.782, 0.632, -12.33], [-0.002, 0.614, -12.253], [-4.786, 2.922, -11.969], [-7.449, 2.753, -12.003], [-2.119, 2.748, -12.001], [-4.784, 3.258, -10.187], [-7.926, 3.24, -10.129], [-1.642, 3.241, -10.13], [-4.784, 0.056, -10.09], [-1.584, 5.176, -10.082], [-7.983, 5.174, -10.076], [-0.001, 2.601, -9.277], [-6.381, 2.592, -9.201], [-3.186, 2.592, -9.201], [-0.002, 0.646, -9.19], [-3.185, 0.644, -9.154], [-6.383, 0.644, -9.154], [-0.001, 3.23, -7.397], [-6.365, 3.234, -7.36], [-9.566, 5.185, -7.338], [-3.202, 3.234, -7.36], [-3.189, 5.187, -7.324], [-6.377, 5.187, -7.323], [-1.591, 0.64, -6.432], [-7.976, 0.64, -6.432], [-4.783, 0.639, -6.424], [-1.589, 2.598, -6.451], [-7.977, 2.598, -6.451], [-4.783, 2.593, -6.427], [-4.782, -0.001, -4.587], [-4.783, 3.239, -4.596], [-1.593, 0.0, -4.592], [-1.594, 3.237, -4.609], [-7.972, 0.0, -4.592], [-7.972, 3.237, -4.609], [-6.377, 2.599, -3.682], [-6.377, 0.642, -3.682], [-3.188, 2.599, -3.682], [-3.188, 0.642, -3.682], [0.0, 2.599, -3.682], [0.0, 0.642, -3.682], [-3.188, 0.002, -1.841], [-3.188, 3.239, -1.841], [0.0, 0.002, -1.841], [0.0, 3.239, -1.841], [-6.377, 0.002, -1.841], [-6.377, 3.239, -1.841], [-4.783, 2.599, -0.92], [-4.783, 0.642, -0.92], [-1.594, 2.599, -0.92], [-1.594, 0.642, -0.92], [-7.971, 2.599, -0.92], [-7.971, 0.642, -0.92], [-1.594, 0.002, 0.92], [-1.594, 3.239, 0.92], [-7.971, 0.002, 0.92], [-7.971, 3.239, 0.92], [-4.783, 0.002, 0.92], [-4.783, 3.239, 0.92], [-3.188, 2.599, 1.841], [-3.188, 0.642, 1.841], [0.0, 2.599, 1.841], [0.0, 0.642, 1.841], [-6.377, 2.599, 1.841], [-6.377, 0.642, 1.841], [0.0, 0.002, 3.682], [0.0, 3.239, 3.682], [-6.377, 0.002, 3.682], [-6.377, 3.239, 3.682], [-3.188, 0.002, 3.682], [-3.188, 3.239, 3.682], [-1.595, 2.598, 4.58], [-1.596, 0.644, 4.6], [-7.966, 2.597, 4.583], [-7.965, 0.641, 4.613], [-4.785, 2.598, 4.59], [-4.789, 0.64, 4.62], [-1.599, 5.198, 6.431], [-7.95, 5.195, 6.449], [-7.953, 3.241, 6.421], [-1.595, 3.242, 6.418], [-4.8, 5.195, 6.46], [-4.794, 3.239, 6.432], [-9.554, 2.596, 7.29], [-3.191, 2.597, 7.311], [-9.553, 0.645, 7.338], [-3.202, 0.644, 7.364], [-6.376, 2.598, 7.346], [-6.379, 0.637, 7.464], [-9.543, 3.254, 9.116], [-3.185, 3.251, 9.144], [-0.016, 5.198, 9.166], [-6.378, 3.244, 9.185], [-3.172, 5.197, 9.204], [-6.388, 5.199, 9.338], [-1.563, 2.592, 10.008], [-1.587, 0.665, 10.05], [-4.766, 2.648, 10.104], [-7.984, 2.642, 10.1], [-8.034, 0.655, 10.252], [-4.74, 0.653, 10.265], [-1.45, 0.165, 11.925], [-8.664, 0.392, 11.968], [-4.363, 0.349, 12.032], [-8.946, 3.229, 12.193], [-4.302, 3.214, 12.284], [-1.814, 3.116, 12.393], [-6.593, 3.109, 12.446], [-3.021, 1.601, 13.578], [-7.804, 1.672, 13.72], [-5.398, 1.634, 13.739], [-0.595, 1.693, 13.729], [-7.781, 4.435, 13.897], [-2.991, 4.383, 13.89], [-5.404, 4.42, 13.972], [-0.601, 4.361, 13.978], [-1.831, 0.568, 15.518], [-8.945, 2.967, 15.523], [-6.62, 0.553, 15.561], [-4.159, 2.939, 15.479], [-1.796, 2.985, 15.47], [-8.982, 0.512, 15.579], [-6.584, 3.01, 15.497], [-4.188, 0.511, 15.565], [-0.616, 4.352, 17.162], [-7.784, 1.771, 17.286], [-5.388, 4.337, 17.163], [-2.997, 1.767, 17.259], [-2.997, 4.347, 17.174], [-0.613, 1.766, 17.246], [-7.784, 4.345, 17.214], [-5.388, 1.772, 17.244], [-1.8, 0.463, 18.917], [-9.011, 3.058, 18.928], [-6.566, 0.461, 18.915], [-4.184, 3.058, 18.923], [-1.805, 3.059, 18.93], [-8.984, 0.459, 18.911], [-6.58, 3.06, 18.927], [-4.184, 0.459, 18.906], [-0.618, 4.367, 20.595], [-7.79, 1.766, 20.636], [-5.383, 4.356, 20.577], [-2.991, 1.742, 20.682], [-2.992, 4.364, 20.588], [-0.618, 1.741, 20.689], [-7.788, 4.357, 20.565], [-5.381, 1.767, 20.65], [-1.807, 0.292, 22.421], [-9.002, 3.166, 22.311], [-6.59, 0.388, 22.27], [-4.162, 3.166, 22.315], [-1.801, 3.09, 22.337], [-9.0, 0.412, 22.305], [-6.584, 3.113, 22.26], [-4.166, 0.413, 22.309]]}, "structure_relaxed_in_r2scan": {"lattice_angstrom": [[0.0, 5.194, 0.0], [-9.565, 0.0, 0.0], [2.986, 0.024, 37.969]], "species": ["Ni", "Ni", "Ni", "Ni", "Ni", "Ni", "Ni", "Ni", "Si", "Si", "Si", "Ni", "Ni", "Si", "Ni", "Ni", "N", "N", "N", "Ga", "Ga", "Ga", "Ga", "Ga", "Ga", "N", "N", "N", "N", "N", "Ga", "N", "Ga", "Ga", "N", "N", "N", "Ga", "Ga", "Ga", "Ga", "N", "Ga", "N", "Ga", "N", "Ga", "N", "Ga", "N", "Ga", "N", "Ga", "N", "Ga", "N", "Ga", "N", "Ga", "N", "Ga", "N", "Ga", "N", "Ga", "N", "Ga", "N", "Ga", "N", "Ga", "N", "Ga", "N", "Ga", "N", "Ga", "N", "Ga", "N", "Ga", "N", "Ga", "N", "Ga", "N", "Ga", "N", "Ga", "Ga", "N", "N", "Ga", "N", "Ga", "Ga", "N", "N", "Ga", "N", "N", "N", "Ga", "N", "Ga", "Ga", "Ga", "N", "Ga", "Ga", "N", "N", "Ni", "Si", "Si", "Ni", "Ni", "Si", "Si", "Ni", "Ni", "Ni", "Ni", "Ni", "Ni", "Ni", "Ni", "Ni", "Ni", "Ni", "Ni", "Si", "Si", "Si", "Si", "Ni", "Ni", "Ni", "Ni", "Ni", "Ni", "Ni", "Ni", "Ni", "Ni", "Ni", "Ni", "Si", "Si", "Si", "Si", "Ni", "Ni", "Ni", "Ni", "Ni", "Ni", "Ni", "Ni", "Ni", "Ni", "Ni", "Ni", "Si", "Si", "Si", "Si"], "cartesian_positions_angstrom": [[-1.2, 1.731, -14.126], [-8.369, 1.732, -14.13], [-1.215, 4.336, -13.901], [-8.355, 4.338, -13.905], [-3.571, 1.741, -14.061], [-5.996, 1.745, -14.048], [-5.967, 4.139, -13.625], [-3.602, 4.135, -13.631], [-0.001, 2.966, -12.572], [-2.414, 0.506, -12.474], [-7.157, 0.508, -12.473], [-4.78, 0.654, -12.336], [-0.002, 0.557, -12.258], [-4.783, 2.916, -11.94], [-7.457, 2.738, -12.001], [-2.111, 2.735, -12.0], [-4.784, 3.28, -10.168], [-7.93, 3.257, -10.113], [-1.637, 3.257, -10.114], [-4.783, 0.083, -10.11], [-1.58, 5.19, -10.092], [-7.986, 5.19, -10.092], [-0.001, 2.621, -9.264], [-6.381, 2.606, -9.201], [-3.186, 2.606, -9.201], [-0.001, 0.667, -9.175], [-3.177, 0.658, -9.156], [-6.389, 0.658, -9.157], [-0.0, 3.243, -7.385], [-6.365, 3.243, -7.354], [-9.566, 5.196, -7.338], [-3.201, 3.243, -7.354], [-3.188, 5.195, -7.334], [-6.378, 5.195, -7.334], [-1.592, 0.646, -6.428], [-7.974, 0.646, -6.428], [-4.783, 0.644, -6.425], [-1.591, 2.602, -6.453], [-7.975, 2.602, -6.453], [-4.783, 2.598, -6.429], [-4.783, -0.0, -4.592], [-4.783, 3.24, -4.592], [-1.593, 0.001, -4.594], [-1.594, 3.239, -4.605], [-7.972, 0.001, -4.595], [-7.972, 3.239, -4.605], [-6.377, 2.599, -3.682], [-6.377, 0.642, -3.682], [-3.188, 2.599, -3.682], [-3.188, 0.642, -3.682], [0.0, 2.599, -3.682], [0.0, 0.642, -3.682], [-3.188, 0.002, -1.841], [-3.188, 3.239, -1.841], [0.0, 0.002, -1.841], [0.0, 3.239, -1.841], [-6.377, 0.002, -1.841], [-6.377, 3.239, -1.841], [-4.783, 2.599, -0.92], [-4.783, 0.642, -0.92], [-1.594, 2.599, -0.92], [-1.594, 0.642, -0.92], [-7.971, 2.599, -0.92], [-7.971, 0.642, -0.92], [-1.594, 0.002, 0.92], [-1.594, 3.239, 0.92], [-7.971, 0.002, 0.92], [-7.971, 3.239, 0.92], [-4.783, 0.002, 0.92], [-4.783, 3.239, 0.92], [-3.188, 2.599, 1.841], [-3.188, 0.642, 1.841], [0.0, 2.599, 1.841], [0.0, 0.642, 1.841], [-6.377, 2.599, 1.841], [-6.377, 0.642, 1.841], [0.0, 0.002, 3.682], [0.0, 3.239, 3.682], [-6.377, 0.002, 3.682], [-6.377, 3.239, 3.682], [-3.188, 0.002, 3.682], [-3.188, 3.239, 3.682], [-1.595, 2.598, 4.582], [-1.596, 0.645, 4.599], [-7.967, 2.598, 4.587], [-7.964, 0.642, 4.612], [-4.787, 2.598, 4.593], [-4.79, 0.641, 4.618], [-1.603, 5.198, 6.435], [-7.953, 5.196, 6.455], [-7.955, 3.243, 6.419], [-1.598, 3.244, 6.412], [-4.805, 5.197, 6.465], [-4.8, 3.242, 6.43], [-9.559, 2.601, 7.296], [-3.196, 2.602, 7.315], [-9.556, 0.651, 7.333], [-3.207, 0.65, 7.356], [-6.381, 2.602, 7.358], [-6.384, 0.642, 7.466], [-9.552, 3.264, 9.109], [-3.189, 3.261, 9.13], [-0.026, 5.208, 9.168], [-6.386, 3.252, 9.189], [-3.182, 5.204, 9.203], [-6.393, 5.202, 9.344], [-1.576, 2.604, 10.017], [-1.598, 0.676, 10.036], [-4.768, 2.667, 10.126], [-7.992, 2.654, 10.117], [-8.051, 0.658, 10.262], [-4.748, 0.661, 10.269], [-1.472, 0.131, 11.916], [-8.675, 0.378, 11.98], [-4.365, 0.33, 12.029], [-8.94, 3.223, 12.196], [-4.295, 3.225, 12.286], [-1.799, 3.115, 12.436], [-6.575, 3.106, 12.466], [-3.01, 1.574, 13.55], [-7.796, 1.659, 13.694], [-5.374, 1.607, 13.721], [-0.575, 1.649, 13.693], [-7.774, 4.422, 13.899], [-2.983, 4.375, 13.899], [-5.389, 4.401, 14.009], [-0.58, 4.352, 13.99], [-1.822, 0.581, 15.505], [-8.933, 2.935, 15.513], [-6.621, 0.572, 15.56], [-4.136, 2.904, 15.462], [-1.784, 2.977, 15.472], [-8.971, 0.512, 15.601], [-6.579, 2.995, 15.499], [-4.179, 0.512, 15.581], [-0.61, 4.343, 17.142], [-7.776, 1.773, 17.303], [-5.38, 4.332, 17.135], [-2.985, 1.765, 17.272], [-2.986, 4.341, 17.162], [-0.609, 1.763, 17.249], [-7.777, 4.338, 17.207], [-5.379, 1.773, 17.246], [-1.788, 0.463, 18.918], [-9.014, 3.052, 18.934], [-6.552, 0.459, 18.908], [-4.18, 3.056, 18.922], [-1.801, 3.057, 18.935], [-8.982, 0.454, 18.904], [-6.574, 3.05, 18.935], [-4.178, 0.453, 18.897], [-0.611, 4.372, 20.594], [-7.785, 1.755, 20.649], [-5.375, 4.355, 20.565], [-2.986, 1.742, 20.696], [-2.986, 4.367, 20.579], [-0.613, 1.741, 20.715], [-7.782, 4.358, 20.545], [-5.374, 1.758, 20.668], [-1.806, 0.26, 22.441], [-8.987, 3.189, 22.314], [-6.586, 0.354, 22.274], [-4.159, 3.188, 22.32], [-1.798, 3.097, 22.326], [-8.994, 0.399, 22.307], [-6.582, 3.113, 22.236], [-4.166, 0.402, 22.309]]}}], "notes_on_the_results": {"notes": ["the search could add or remove atoms at the chemical potentials given, as if from a reservoir, and the interface energy includes what that gained; had the two crystals been their only source, with pure elements left over, the same cells would give 2.39 J/m², or less if those elements reacted in turn"]}, "run_times": ["structure search with the learned potential PET-MAD (167 atoms): 1,091 s on 16 vCPUs (AMD EPYC).", "r²SCAN relaxation in our DFT code (167 atoms): 396 s on 16 vCPUs (AMD EPYC).", "r²SCAN single point in our DFT code (167 atoms): 1,125 s on 16 vCPUs (AMD EPYC)."]}